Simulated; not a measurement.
{"formula": "Nb", "space_group": "Im-3m", "property": "relaxed structure and ground state", "method": {"name": "r²SCAN+rVV10", "program": "dft", "in_general": "The crystal is relaxed with density functional theory in a plane-wave PAW code, using r²SCAN+rVV10, with spin. That is r²SCAN, a meta-GGA functional, with the nonlocal rVV10 term for dispersion forces. DFT starts from a learned potential's guess (PET-MAD or PET-OMat) where that lies near the starting structure, and from the starting structure too where the guess goes far. A few collinear magnetic orders are tried wherever a moment survives, and the relaxation keeps the starting symmetry unless such an order lowers it. All this is at 0 K, for perfectly ordered crystals, without zero-point energy, spin–orbit coupling or a Hubbard U."}, "structure": {"cell": {"a": 3.293}, "sites": [["Nb", "2a", 0, 0, 0]], "relaxed_in": "r²SCAN+rVV10", "starting_structure": "a measured one from the Crystallography Open Database", "before_relaxation": {"space_group": "Im-3m", "cell": {"a": 3.306}, "sites": [["Nb", "2a", 0, 0, 0]]}}, "values": {"volume_Å3_per_atom": 17.86, "density_g_per_cm3": 8.64, "formation_energy_eV_per_atom": 0.0, "cohesive_energy_eV_per_atom": 6.77, "band_gap_eV": 0.0, "magnetic_order": "none"}, "measured": ["Measured at an unlisted temperature: a = 3.300 Å (Wyckoff, Crystal Structures, volume 1, 1963; COD 9008546). The relaxed volume is 0.6% smaller.", "The calculation began from the structure of COD 1539041 (Roberge, Journal of the Less-Common Metals 40, 161, 1975)."], "notes_on_the_results": {"notes": ["Relaxed Nb: space group Im-3m, 1 atom in the primitive cell, 17.86 Å³ per atom, 8.64 g/cm³", "Neighbours: Nb has 14 Nb (8 at 2.85 and 6 at 3.29 Å).", "Formation energy: 0.000 eV per atom, from bcc Nb (space group Im-3m).", "Magnetism: no moments. No lower state came from starting with parallel or opposed spins.", "Band gap (r²SCAN+rVV10): none, so it is a metal. The density of states at the Fermi level, averaged over about 0.1 eV, is 1.40 per eV per atom."]}, "run_times": {"this_calculation": ["r²SCAN+rVV10 single point, 7 runs: from 1 s (1 atom, 2,916 k-points, light settings) to 12 s (2 atoms, 1,458 k-points, spin-polarised, light settings) on 4 vCPUs (AMD EPYC), summing to 32 s.", "r²SCAN+rVV10 relaxation, 2 runs (1 atom): 6 s (17×17×17 k-mesh, 5 steps) and 9 s (23×23×23 k-mesh, 4 steps) on 4 vCPUs (AMD EPYC).", "r²SCAN+rVV10 single point with band energies (1 atom, 14×14×14 k-mesh, bands at 376 k-points): 2 s on 4 vCPUs (AMD EPYC).", "Together these used 3.3 vCPU-minutes."]}}